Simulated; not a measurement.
{"formula": "La3Ag2Al4", "space_group": "C2/m", "property": "Bader charges", "method": {"name": "r²SCAN, with Bader's analysis of the density", "program": "our DFT code", "known_error": "In our tests on over 100 crystals, our DFT code's and VASP's mean charges of an element differed by 0.01 e in the median, and by about 0.3 e at most, in perchlorates, where our DFT code's match a calculation with all the electrons."}, "notes": ["Sites are numbered by element in the order of the structure's list, and are given only where an element's atoms differ by 0.05 e or more.", "A Bader charge is not an oxidation state: in a salt it's usually smaller, and in an alloy it also counts how the atoms share the space.", "Our own script averages the atoms' charges, and gives any maximum of the density on a bond between two like atoms of a non-metal or metalloid to those atoms.", "Electrons between the atoms, as in an electride, count as an atom's unless the density has a maximum there."], "caution": "The crystal's structure or ground state is in some doubt; see the notes after the results.", "structure": {"cell": {"a": 11.328, "b": 4.725, "c": 8.916, "beta": 112.72}, "sites": [["La", "2a", 0, 0, 0], ["La", "4i", 0.3229, 0, 0.3467], ["Ag", "4i", 0.4063, 0, 0.7353], ["Al", "4i", 0.0194, 0, 0.3604], ["Al", "4i", 0.2591, 0, 0.9241]], "relaxed_in": "r²SCAN", "starting_structure": "a calculated one from the Alexandria database"}, "values": {"mean_charges_e": {"La": 1.34, "Ag": -1.28, "Al": -0.36}, "charges_of_unlike_sites_e": {"La1": 1.29, "La2": 1.36, "Al1": -0.31, "Al2": -0.41}, "mean_basin_volumes_Å3": {"La": 23.9, "Ag": 28.3, "Al": 23.0}}, "ground_state": {"method": "r²SCAN", "program": "our DFT code", "energy_above_hull_meV_per_atom": 29, "magnetic_order": "none"}, "notes_on_the_results": {"notes": ["The remaining notes are on the crystal's structure and ground state.", "The crystal's relaxation moved far from the starting structure."]}, "run_times": {"this_property": ["Our DFT code, r²SCAN single point with Bader charges (9 atoms, 480 k-points): 14 s on 16 vCPUs (AMD EPYC)."]}}